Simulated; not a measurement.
{"formula": "ZrTaRu", "space_group": "Cmcm", "property": "orbital make-up of the electronic states", "method": {"name": "r²SCAN, with Löwdin's projections of the states", "program": "our DFT code", "known_error": "In our tests on 61 crystals, our DFT code and VASP agreed within 0.05 eV on a centre and 1 point on a share nine times in ten, but another choice of orbitals often changes a share by 10 to 60% of itself, and typically moves a centre by 0.1 eV, or by 0.3 for an early metal's d and 0.7 for a metal's p."}, "notes": ["Our DFT code projects the states on free atoms' orbitals, made orthogonal by Löwdin's method, and our own script averages over energy, so counts and shares are approximate.", "A shell's centre is the mean energy of the middle 80% of its filled states, over all its element's atoms, and its marks are the means around their 10% and 90% points. Its count includes its share of the bonds, so a formally empty shell has one too.", "Energies are from the Fermi level, and states are counted down to −12 eV, or −17 for Zr 4d and Ta 5d. A shell may have gaps between its marks, so its centre is a mean and needn't be a level. Weight in a distant band can pull a mark far out, and the centre too.", "Densities of states are of both spins, and are converged to about 5%, except beside narrow peaks and in dips. Those at the Fermi level are averaged over about 0.1 eV, so beside a steep edge they take in its tail.", "The rest of the states lies in shells that aren't named, such as most elements' outer s, or in no orbital, as between the atoms. Most metals' empty p shells aren't projected on, so their neighbours' counts and shares take in part of that weight.", "These states are calculated without spin–orbit coupling, which would split Ta 5d."], "structure": {"cell": {"a": 3.252, "b": 14.212, "c": 4.568}, "sites": [["Zr", "4c", 0, 0.081, 0.25], ["Ta", "4c", 0, 0.7582, 0.25], ["Ru", "4c", 0, 0.4143, 0.25]], "relaxed_in": "r²SCAN", "starting_structure": "a calculated one from the Alexandria database"}, "values": {"filled_shells": {"Zr 4d": {"electrons_per_atom": 2.9, "centre_eV": -2.66, "lower_mark_eV": -4.4, "upper_mark_eV": -0.8}, "Ta 5d": {"electrons_per_atom": 4.0, "centre_eV": -2.2, "lower_mark_eV": -4.2, "upper_mark_eV": -0.6}, "Ru 4d": {"electrons_per_atom": 7.3, "centre_eV": -2.88, "lower_mark_eV": -4.2, "upper_mark_eV": -1.5}}, "states_at_the_fermi_level_per_eV_per_atom": 0.4, "mean_states_per_eV_per_atom_in_ranges_from_the_fermi_level": {"−1.5 to 0 eV": 0.72, "−0.3 to 0 eV": 0.41, "0 to 0.3 eV": 0.39, "0 to 1.5 eV": 0.9}, "shares_at_the_fermi_level_percent": {"Ta 5d": 37, "Zr 4d": 27, "Ru 4d": 15, "the rest": 21}, "states_at_the_fermi_level_per_eV_per_atom_of_its_element": {"Zr 4d": 0.33, "Ta 5d": 0.44, "Ru 4d": 0.17}}, "ground_state": {"method": "r²SCAN", "program": "our DFT code", "energy_above_hull_meV_per_atom": 26, "magnetic_order": "none"}, "notes_on_the_results": {"notes": ["Within 1.5 eV of the Fermi level the density of states, per eV and atom and averaged over about 0.1 eV, is highest (1.39) at +1.40 eV. Within 1.5 eV of the Fermi level it is lowest (0.36) at +0.30 eV."]}, "run_times": {"this_property": ["Our DFT code, r²SCAN single point with density of states (6 atoms, 968 k-points, 6,615-point k-mesh for the density of states): 27 s on 16 vCPUs (AMD EPYC)."]}}